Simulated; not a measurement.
{"formula": "Y5SbS4", "space_group": "Immm", "property": "Mössbauer parameters", "of": {"nucleus": "121Sb"}, "method": {"name": "r²SCAN", "program": "dft", "known_error": "In our tests its isomer shifts missed 16 measured ones by 0.5 mm/s on average, and its quadrupole couplings missed 83 measured ones of various elements, three of them Sb's, by 10% in the median."}, "notes": ["The parameters are for atoms at rest. Velocities are for the γ ray of 37.13 keV. The coupling is eQVzz, for the ground level's tabulated quadrupole moment Q of −543 mb (Stone, IAEA, INDC(NDS)-0833, 2021).", "The isomer shift is against InSb, from the density at the nucleus by a straight line that is fitted to the measured shifts of 16 sites. In our tests that line put InSb itself at +0.47 mm/s, and not at zero. How well it ranks similar crystals hasn't been tested.", "Spin–orbit coupling is left out, which can move the gradients at and beside Sb. In our tests it moved some heavy elements' by next to nothing, and Bi's in Bi₂Se₃ by over half."], "structure": {"cell": {"a": 4.007, "b": 5.713, "c": 20.005}, "sites": [["Y", "2a", 0, 0, 0], ["Y", "4i", 0, 0, 0.1994], ["Y", "4i", 0, 0, 0.3895], ["Sb", "2d", 0.5, 0, 0.5], ["S", "4j", 0.5, 0, 0.1016], ["S", "4j", 0.5, 0, 0.2952]], "relaxed_in": "r²SCAN", "starting_structure": "a calculated one from the Alexandria database"}, "values": {"sites": {"Sb": {"isomer_shift_mm_per_s": 1.63, "quadrupole_coupling_mm_per_s": 1.73, "Vzz_1e21_V_per_m2": -3.94, "asymmetry": 0.5, "Vzz_axis": "along b (towards a neighbouring Y)"}}}, "ground_state": {"method": "r²SCAN", "program": "dft", "energy_above_hull_meV_per_atom": 55, "magnetic_order": "none"}, "notes_on_the_results": {"notes": ["By Löwdin's projections, Sb's valence shell holds 1.45 s and 3.99 p electrons, of which the p orbital along the axis of Vzz holds 1.34 electrons, and the two across it 1.33 each on average. These counts move charge from anions to cations, so they compare only between sites with like neighbours, and to about 0.03 electron. In our tests an imbalance of under 0.2 electron followed the gradient poorly. In a few test crystals an s electron was worth about −19 mm/s of shift, and a p electron +1."]}, "run_times": {"this_property": ["r²SCAN single point with electric field gradients, 2 runs (10 atoms): 12 s (972 k-points) and 19 s (1,600 k-points) on 16 vCPUs (AMD EPYC).", "r²SCAN single point (10 atoms, 392 k-points): 12 s on 4 vCPUs (AMD EPYC).", "Together these used 9.1 vCPU-minutes."]}}